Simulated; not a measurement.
{"formula": "Rb3InS3", "space_group": "C2/m", "property": "band gap under pressure", "method": {"name": "r²SCAN+rVV10, from cells of slightly less and more volume with the shape and atoms relaxed, at 0 K", "program": "dft", "known_error": "In our tests of r²SCAN on nine mostly stiff crystals without moments, the gap's dE/d ln V was on average 1.0 eV from the measured one and its dE/dP 7 meV per GPa, though a soft crystal's error per GPa can be many times that."}, "notes": ["The remaining notes are on the crystal's structure and ground state.", "The gap in r²SCAN+rVV10 is typically 20 to 30% too narrow, by our tests."], "structure": {"cell": {"a": 8.958, "b": 13.479, "c": 7.861, "beta": 101.36}, "sites": [["Rb", "4g", 0, 0.1768, 0], ["Rb", "4h", 0, 0.2465, 0.5], ["Rb", "4i", 0.3887, 0, 0.1458], ["In", "4i", 0.176, 0, 0.6486], ["S", "4i", 0.1013, 0, 0.3213], ["S", "8j", 0.199, 0.351, 0.2228]], "relaxed_in": "r²SCAN+rVV10", "starting_structure": "a calculated one from the Materials Project"}, "values": {"gap_slope_with_pressure_meV_per_GPa": 94.7, "gap_slope_with_log_volume_eV": -2.01, "least_direct_gap_slope_with_log_volume_eV": -1.96, "hydrostatic_bulk_modulus_GPa": 21.2}, "ground_state": {"method": "r²SCAN+rVV10", "program": "dft", "energy_above_hull_meV_per_atom": 0, "band_gap_eV": 2.76, "magnetic_order": "none"}, "notes_on_the_results": {"notes": ["With 2% less and more volume (steps of 0.02 in ln V), and the shape and atoms relaxed, the pressure changes by +0.44 and −0.41 GPa, which is a bulk modulus of 21.2 GPa. Each 1% of volume changes a by 0.24%, b by 0.53% and c by 0.24%, and the angles too.", "The r²SCAN+rVV10 gap changes by +40 meV when squeezed and by −40 meV when stretched, so dE/d ln V is −2.01 eV and dE/dP is 94.7 meV per GPa.", "The least direct gap changes by +39 meV when squeezed and by −39 meV when stretched, so its dE/d ln V is −1.96 eV and its dE/dP is 92.3 meV per GPa."]}, "run_times": {"this_property": ["r²SCAN+rVV10 relaxation in a fixed cell, 9 runs (14 atoms, 96 k-points): from 11 s (1 step) to 24 s (5 steps) on 16 vCPUs (AMD EPYC), summing to 2.6 min.", "r²SCAN+rVV10 single point with band energies, 3 runs (14 atoms, 3×3×3 k-mesh, bands at 34 k-points): 9 to 12 s each on 16 vCPUs (AMD EPYC), summing to 31 s.", "Together these used 50 vCPU-minutes."]}}